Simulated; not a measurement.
{"formula": "V6Si5", "space_group": "Ibam", "property": "magnetic ground state among collinear orders", "method": {"name": "r²SCAN", "program": "dft", "known_error": "On metals of V to Ni other than oxides and halides in our tests, it told rightly whether a magnet has a net moment or is an antiferromagnet in 82 of 96, made strong magnets' net moments 14% too large on average, and gave moments to 13 of 22 that have no magnetic order."}, "notes": ["The moments are spins alone, and a site's is that within a sphere whose radius is about 0.4 of its atom's shortest bond.", "A label such as V2 counts that element's sites, in the structure's order.", "The polarisation is averaged over about 0.1 eV.", "Moments that are too large can reverse the polarisation's sign, as they do in iron.", "In our tests r²SCAN made most magnetic metals' net moments too large, a few by over half. A weak moment can be several times too large, and even a large one may not be real."], "caution": "Some of these results are doubtful; see the notes after them.", "values": {"magnetic_order": "ferrimagnetic", "kind_of_order_is_decided_in_this_method": true, "net_moment_μB_per_formula_unit": 1.31, "magnetisation_T": 0.11, "site_moments_μB": {"V2": 0.9, "V3": -0.25}, "spin_polarisation_at_fermi_level_percent": 16, "list_of_orders": [{"order": "parallel spins on V2 with V3 opposed", "energy_meV_per_magnetic_atom": 0}, {"order": "spins opposed in none of the V2–V2 pairs at 2.96 Å, half at 4.62 Å and none at 4.85 Å", "energy_meV_per_magnetic_atom": 10.5}, {"order": "spins opposed in none of the V2–V2 pairs at 2.96 Å, none at 4.62 Å and all at 4.85 Å", "energy_meV_per_magnetic_atom": 11.3}, {"order": "spins opposed in all of the V2–V2 pairs at 2.96 Å, all at 4.62 Å and all at 4.85 Å (0.7 μB on V)", "energy_meV_per_magnetic_atom": 14.8}]}, "structure": {"cell": {"a": 7.461, "b": 15.864, "c": 4.806}, "sites": [["V", "8g", 0, 0.3107, 0.25], ["V", "8j", 0.1161, 0.1429, 0], ["V", "8j", 0.2466, 0.4349, 0], ["Si", "4a", 0, 0, 0.25], ["Si", "8j", 0.0898, 0.5635, 0], ["Si", "8j", 0.2013, 0.7862, 0]], "relaxed_in": "r²SCAN", "starting_structure": "a measured one from the Crystallography Open Database"}, "ground_state": {"method": "r²SCAN", "program": "dft", "energy_above_hull_meV_per_atom": 6}, "notes_on_the_results": {"notes": ["By their coarse meshes of k-points, the list's energies can be several meV off.", "This is the lowest state found from 17 collinear starts. The list's distances and energies, per magnetic atom, are from rougher runs with fewer k-points, on the structure relaxed from parallel spins. With the full k-points, and relaxed only where that promised a gain, the best other state whose large spins aren't parallel lies 10.5 meV per magnetic atom higher. The list leaves out further states, from +17.1 up. The atoms that count as magnetic here are 1/3 of the V."]}}